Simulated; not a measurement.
{"formula": "NbCo6Ga5", "space_group": "Cmmm", "property": "plasma frequency and Fermi velocity", "method": {"name": "r²SCAN", "program": "The DFT code and BoltzTraP2 26.3.1", "known_error": "In our tests on 28 metals, its plasma frequencies missed the measured ones by 13% in the median and were mostly too high, most of all in the magnets Fe and FeSn, at 1.7 and 2.6 times the measured."}, "notes": ["BoltzTraP2 interpolated the bands from 240 irreducible k-points. The sums over the Fermi surface are at 300 K, without spin–orbit coupling. The plasma frequency is Drude's, unscreened. All electrons are taken to have one mean free path λ, which isn't calculated. Correlations that make electrons heavier are left out.", "These are the figures of the magnetic order that is given, and can change much with that order.", "The remaining notes are on the crystal's structure and ground state.", "r²SCAN puts the magnetic metals Cr, Fe and Co too low in energy beside many of their compounds, so one that has been made can seem unstable, most of all where that element is among its competing phases.", "r²SCAN can give a metal moments that are too large, or that the real one lacks, and can choose the wrong order."], "structure": {"cell": {"a": 4.144, "b": 12.457, "c": 5.673}, "sites": [["Nb", "2a", 0, 0, 0], ["Co", "4l", 0, 0.5, 0.2577], ["Co", "8n", 0, 0.1684, 0.2522], ["Ga", "2d", 0, 0, 0.5], ["Ga", "4i", 0, 0.3345, 0], ["Ga", "4j", 0, 0.3333, 0.5]], "relaxed_in": "r²SCAN", "starting_structure": "a calculated one from the Alexandria database"}, "values": {"plasma_frequency_eV": 3.46, "rms_fermi_velocity_1e5_m_per_s": 4.17, "resistivity_times_mean_free_path_1e-16_ohm_m2": 17.8, "lowest_plasma_frequency_eV": 1.7, "highest_plasma_frequency_eV": 4.49, "resistivity_times_mean_free_path_along_best_axis_1e-16_ohm_m2": 10.9, "resistivity_times_mean_free_path_along_worst_axis_1e-16_ohm_m2": 58.2}, "ground_state": {"method": "r²SCAN", "program": "dft", "energy_above_hull_meV_per_atom": 26, "magnetic_order": "antiferromagnetic"}, "notes_on_the_results": {"notes": ["The plasma frequency is 4.49 eV along a, 3.60 along b and 1.70 along c, with a root mean square of 3.46. On their own k-mesh, these sums have 0.32 states per eV and atom at the Fermi level.", "The resistivity times λ is 10.9 × 10⁻¹⁶ Ω m² along a, 16.8 along b and 58.2 along c, with a harmonic mean of 17.8."]}, "run_times": {"this_property": ["r²SCAN single point with band energies, 3 runs (12 atoms, 576 k-points, spin-polarised): from 34 s (bands at 99 k-points) to 80 s (bands at 320 k-points) on 16 vCPUs (AMD EPYC), summing to 2.7 min.", "BoltzTraP2, band interpolation and Boltzmann transport, 2 runs (12 atoms, 10 bands): 6 s (99 irreducible k-points) and 6 s (240 irreducible k-points) on 4 vCPUs (AMD EPYC).", "Together these used 44 vCPU-minutes."]}}